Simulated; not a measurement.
{"fragment": "CCHO", "formula": "C2HO", "face": "Ru(10-15)", "about": "Part of a network of reactions for the thermal atomic layer deposition of Ru on itself. The slab was cut from the crystal at rev-vdW-DF2's lattice (a = 2.711, c = 4.276 Å), and is 7.2 Å thick, with its lowest 50% of atoms held. It has narrow (0001) terraces, between steps of both close-packed sorts. In rev-vdW-DF2's tests of this slab with Cl, CO and an adatom, a finer k-mesh than the energies' moved an energy of adsorption by up to 0.01 eV (0.6%), a wider cell (where the site was the same) by 0.01 eV (0.6%), and more held layers by 0.13 eV (7.0%), where the percentages are of those energies' mean size.", "method": "Plane-wave PAW DFT. rev-vdW-DF2 made the structures and vibrations, from starts that learned potentials proposed, and r²SCAN+rVV10, optB88-vdW and RPBE are single points on those structures. optB88-vdW is close kin to rev-vdW-DF2, so their agreement shows little, and RPBE has no dispersion, so it binds large fragments too weakly. A star marks what is adsorbed. Each fragment is alone in its cell on a clean face, where a film that grows is crowded and rough. Energies are electronic, with no zero-point energy unless they say so. The slab is Ru80, with its lowest 40 atoms held, in a cell of 1.35 nm² by 22.5 Å, with a dipole correction. Its k-mesh is 2×2 shifted for structures and 3×3 for energies, which are extrapolated from a Gaussian smearing of 0.2 eV. Each energy had a search for lower electronic states. rev-vdW-DF2's also tested for a magnet, and the other methods have spin only where it found one. Free molecules and solids were relaxed in rev-vdW-DF2 too, in cells and meshes of their own, and each method has one cutoff for them and the slab. Atoms count as bonded within 1.22 times the sum of their covalent radii plus 0.1 Å, and hollows of different stacking aren't told apart. Wavenumbers are with the slab held still, so by the reduced mass the stretch of a bond to one of its atoms is too low, by up to about half where that atom is much the lighter.", "search": "The learned potential PET-MAD relaxed 112 starts, which were made by docking it at random sites. It then tried 64 changes to the lowest. Another learned potential relaxed 144 more starts. DFT relaxed 5 of the proposed structures.", "known_errors": ["Against 9 binding energies of H, O and small molecules on Ru, Rh and Ir, derived from measurements, the mean absolute error was 0.33 eV (29% of the mean size) in rev-vdW-DF2, 0.49 (43%) in r²SCAN+rVV10, 0.33 (29%) in optB88-vdW and 0.29 (25%) in RPBE. In rev-vdW-DF2, all of them were too strong. RPBE's error is mostly that of NH₃ and two alkanes, which it binds too weakly or not at all. In rev-vdW-DF2, 7 differences between them of over 0.2 eV (0.61 on average) were 25% off, and 100% had the right sign. So rev-vdW-DF2 missed our pass mark (0.2 eV and 25%, with differences under 50% off and 85% right in sign). Trends between faces are barely tested. No measured case had a halogen, a precursor or a large ligand, or was on Mo or a compound.", "A random 75 early fragments were searched again, about three times as hard and from another seed. In rev-vdW-DF2 that found a state over 0.1 eV lower (3% of a mean formation energy) in 6 of them, by at most 0.8 eV. The larger ones among them had had about 50 to 65 starts on PET-MAD, where later ones have 112."], "formation_energy_eV": {"reaction": "2 CH4(g) + H2O(g) → CCHO* + 4.5 H2(g)", "rev-vdW-DF2": 1.35, "r²SCAN+rVV10": 1.48, "optB88-vdW": 1.4, "RPBE": 2.5, "range": "1.15 eV, 68% of their mean size (0.13 eV without RPBE)", "signs": "agree"}, "in_rev-vdW-DF2": {"bonded": "C to 3 Ru; C to 1 Ru; O to 2 Ru", "bonds_to_the_slab_Å": {"C1–Ru(s)": [1.99, 2.03, 2.09], "C2–Ru(s)": [2.43], "O4–Ru(s)": [2.14, 2.16]}, "own_bonds_Å": {"C1–C2": 1.42, "C2–H3": 1.1, "C2–O4": 1.35}, "bader_charge_e": -0.95, "bader_charges_e": {"C1": -0.5, "C2": 0.5, "H3": 0.08, "O4": -1.03}, "work_function_eV": {"clean": 4.87, "with_it": 4.86}, "d_band_centre_of_the_bonded_atoms_when_clean_eV": -1.45, "largest_move_of_a_slab_atom_Å": 0.14, "wavenumbers_cm-1": "184 253 292 345 412 469 695 790 1074 1194 1306 3022", "poses_and_their_eV_above_it_on_the_structures_mesh": [["C to 3 Ru; C to 1 Ru; O to 2 Ru", 0.0], ["C to 4 Ru; O to 1 Ru", 0.37], ["C to 3 Ru; O to 1 Ru", 0.46], ["C to 3 Ru; C to 1 Ru; O to 2 Ru", 0.47]], "structure_Å": "C1 0.00 0.00 -0.02; C2 0.85 -0.48 1.01; H3 0.53 -1.25 1.72; O4 1.97 0.20 1.35; Ru(s) 0.31 1.41 -1.45; Ru(s) 0.60 -1.38 -1.47; Ru(s) -1.87 -0.24 -0.65; Ru(s) 2.93 -1.10 -0.09; Ru(s) 2.63 1.62 -0.11"}, "run_times": ["a search for a fragment's poses with the learned potential PET-MAD (84 atoms): 730 s on 16 vCPUs (Intel Xeon).", "relaxations with a learned potential, and not DFT (84 atoms): 24 s on one shared H100.", "rev-vdW-DF2 relaxation of a slab, 6 runs (80 to 84 atoms): 45 to 268 s each on 16 vCPUs (AMD EPYC, Intel Xeon).", "rev-vdW-DF2 single point on a slab, with a search for lower electronic states, 3 runs (80 to 84 atoms): 29 to 503 s each on 16 vCPUs (AMD EPYC).", "r²SCAN+rVV10 single point on a slab, with a search for lower electronic states, 2 runs (80 to 84 atoms): 156 to 558 s each on 16 vCPUs (AMD EPYC, Intel Xeon).", "optB88-vdW single point on a slab, with a search for lower electronic states, 2 runs (80 to 84 atoms): 54 to 96 s each on 16 vCPUs (AMD EPYC, Intel Xeon).", "RPBE single point on a slab, with a search for lower electronic states, 2 runs (80 to 84 atoms): 37 to 62 s each on 16 vCPUs (AMD EPYC).", "rev-vdW-DF2 force constants of an adsorbate by finite differences in the DFT code (84 atoms): 792 s on 16 vCPUs (Intel Xeon)."]}